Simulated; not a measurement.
{"formula": "Ba2Ag3In2", "space_group": "Cmcm", "property": "optical response and colour of a metal", "method": {"name": "r²SCAN", "program": "dft", "known_error": "In our tests on 21 metals, its reflectance near 633 nm missed the measured one by 4 percentage points in the median, but by 19 to 28 in copper, TiN and AuAl₂, and in an earlier test by 38 in VN."}, "notes": ["The spectrum is that of independent particles, without local fields or spin–orbit coupling. The free electrons' damping isn't calculated, but taken as 0.1 eV. The transitions between bands are smeared by 0.1 eV, and their lifetimes, which would smooth peaks and dips, are left out.", "A reflectance is a flat surface's at normal incidence, and the colour is that of its mirror reflection in daylight. They and ε are means over polarisations. The film is free-standing and has that mean ε, and the sunlight is AM1.5G. The sphere is far smaller than the wavelength, and a value for a range is a mean over photon energy.", "r²SCAN puts the filled d bands of Ag too high, so any transitions from them begin too low, in a true metal by some tenths of an eV.", "The lowest plasmon is taken as the first energy at which ε₁ rises through zero with an ε₂ under 2, or under 5 if that zero is sharp. The strongest peak of energy loss can lie far higher. Over 8 eV ε₁ often grazes zero, so the plasmon can be many eV wide, and another zero could have counted. Its energy hasn't been tested against measurement."], "values": {"unscreened_plasma_energy_of_free_electrons_eV": 3.16, "least_unscreened_plasma_energy_over_polarisations_eV": 2.81, "polarisation_of_plasmon_and_onset": "along c", "lowest_plasmon_eV": 8.76, "interband_onset_eV": null, "reflectance_percent": {"450 nm": 56, "550 nm": 55, "633 nm": 55, "650 nm": 54}, "permittivity_at_633_nm": {"ε1": -2.5, "ε2": 18}, "interband_ε2": {"0.5 eV": 56, "0.75 eV": 37, "1 eV": 30, "1.25 eV": 21, "1.5 eV": 18, "2 eV": 17, "3 eV": 11, "5 eV": 3.3}, "plasmonic_quality_−ε1/ε2_at_633_nm": 0.14, "colour_CIELAB": {"L*": 79, "a*": -1, "b*": -1, "C*": 1}, "sunlight_absorbed_by_an_opaque_piece_percent": 42, "daylight_through_a_10_nm_film_percent": 27, "width_of_hyperbolic_range_eV": 0.0, "absorption_of_a_small_sphere_in_water_um2_per_um3": {"400 to 700 nm": 19, "700 to 1350 nm": 6.9}, "mean_interband_ε2_from_800_to_2500_nm": 31}, "structure": {"cell": {"a": 4.732, "b": 21.049, "c": 8.118}, "sites": [["Ba", "4c", 0, 0.0616, 0.25], ["Ba", "4c", 0, 0.85, 0.25], ["Ag", "4c", 0, 0.2273, 0.25], ["Ag", "8f", 0, 0.4412, 0.0722], ["In", "8f", 0, 0.3065, 0.5589]], "relaxed_in": "r²SCAN", "starting_structure": "a calculated one from the Alexandria database"}, "ground_state": {"method": "r²SCAN", "program": "dft", "energy_above_hull_meV_per_atom": 47, "magnetic_order": "none"}, "notes_on_the_results": {"notes": ["The free electrons' plasma energy is 3.16 eV (3.2 along a, 2.8 along b and 3.5 along c). The plasmon is given for light polarised along c, where the crystal conducts best. That polarisation's ε₁ first rises through zero at 1.74 eV, but with an ε₂ of 15 that is too damped to count as a plasmon. The lowest zero that is sharp, or has little loss, is the plasmon at 8.76 eV. By axis, the lowest plasmons are: none under 8 eV (a zero at 1.39 eV is too damped) along a, 7.97 eV (a zero at 0.37 eV is too damped) along b and none under 8 eV (a zero at 1.74 eV is too damped) along c.", "For light polarised along c, the ε₂ of the transitions between bands is already over 1 at 0.3 eV, the lowest energy that is looked at, so no onset is given. A clear window, in which it stays under 1 just above the plasmon, is looked for only where the plasmon lies under 5 eV.", "At 633 nm, by axis, ε is 1.1 + 17i along a, −8.6 + 19i along b and 0.03 + 17i along c. Depending on the polarisation, it reflects 50% along a, 63% along b and 51% along c, a contrast of 13 points.", "Between 0.5 and 5 eV, a small sphere of it in water absorbs with its most prominent peak at 4.28 eV, where its cross-section for each volume is 116 μm² per μm³ and ε is −3.1 + 3.2i for the polarisation that absorbs most. The sphere's plasmon needs ε₁ near −3.5 and a small ε₂.", "From 1.39 eV to 2.33 eV, ε₁ is negative for one polarisation and positive for another, and that is the widest of several such stretches. But to count as hyperbolic it has to be larger in size than ε₂ in both, and no such range is 0.05 eV wide. Within that stretch it comes nearest at 1.72 eV, where ε is 4.4 + 17i along a, −5.6 + 23i along b and −0.24 + 15i along c."]}, "run_times": {"this_property": ["r²SCAN single point with independent-particle optics (14 atoms, 162 k-points, 235 bands, k·p interpolation between the k-points): 4.3 min on 4 vCPUs (AMD EPYC)."]}}